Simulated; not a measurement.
{"formula": "Y3Au3Sb4", "space_group": "I-43d", "property": "point defect", "of": {"defect": "interstitial Au"}, "method": {"name": "r²SCAN supercell at one k-point, searched from several starting structures in PBEsol, corrected for its size, and set against HSE06's band edges", "program": "VASP 6.6.1, with our DFT code for the band edges and the permittivity, and pydefect 0.10.1 for the correction"}, "notes": ["Where Au has a partly filled d or f shell, its levels are less sure, since r²SCAN misplaces such a shell.", "Only its likeliest places were calculated, so a lower one may have been missed. Only the nearest neighbours are listed, so longer bonds may be left out."], "caution": "Some of these results are doubtful; see the notes after them.", "structure": {"cell": {"a": 9.908}, "sites": [["Y", "12a", 0.375, 0, 0.25], ["Au", "12b", 0.875, 0, 0.25], ["Sb", "16c", 0.0867, 0.0867, 0.0867]], "relaxed_in": "r²SCAN", "starting_structure": "a measured one from the Crystallography Open Database"}, "values": {"host_band_gap_eV": 0.97, "stable_charges": [1, 0], "transition_levels": [{"charges": "+1/0", "above_valence_band_eV": 0.96, "below_conduction_band_eV": 0.01, "kind": "shallow donor"}], "formation_energy_with_fermi_level_at_valence_band_top_eV": {"+1": -0.02, "0": 0.94}, "formation_energy_with_fermi_level_in_mid_gap_eV": 0.46, "growth_for_these_energies": {"favours_the_defect": "most", "chemical_potentials_from_elements_at_0_K_eV": {"Au": -0.05}, "in_equilibrium_with": ["solid AuSb₂ from the Materials Project", "solid Y₃Au₉Sb from OQMD"]}, "opposite_growth": {"chemical_potentials_from_elements_at_0_K_eV": {"Au": -0.31}, "in_equilibrium_with": ["elemental Sb", "solid YSb from the Materials Project"], "adds_to_formation_energy_eV": 0.26}}, "ground_state": {"method": "r²SCAN", "program": "our DFT code", "energy_above_hull_meV_per_atom": 0, "magnetic_order": "none"}, "notes_on_the_results": {"notes": ["Charges from +3 to −3 were calculated, in a supercell of 60 atoms whose images lie 9.9 Å apart. There, at one mean-value k-point, away from Γ, VASP relaxed 15 defect structures with PBEsol, and then, with r²SCAN, the best at each charge that the defect held. A relaxation stops, often at its first step in the second functional, once it is predicted to gain under 4 meV more in the first or 8 meV in the second, and that gain is counted. One that runs out of steps may have up to 50 meV left. The size correction (after Kumagai and Oba) uses a static permittivity of 31.", "Aligned by the mean electrostatic potential, HSE06's valence-band top lies 0.16 eV below r²SCAN's, and its conduction-band bottom 0.02 eV above r²SCAN's, whose gap is 0.79 eV with the supercell's settings. These values leave out spin–orbit coupling, which narrows the ground state's gap by 0.07 eV. Unless it is said below, a deep level stays put while those edges move, so its depth changes by that edge's shift.", "The level (+1/0) is shallow: no deeper state of its electron was found by a search that began in PBEsol, and a hydrogen-like model with a calculated band mass of 0.33 free-electron masses binds it by under 0.01 eV.", "At a charge of +1, it has 2 Sb at 2.59 Å, 3 Y at 2.91 Å and 3 Au at 2.97 Å.", "From its element at 0 K, whatever else that would form, it costs 0.05 eV less.", "With the Fermi level at the valence-band top, the formation energy is 2.40 eV at a charge of −1, 3.81 eV at −2 and 5.24 eV at −3. By these runs those charges are never stable, and in a larger cell the defect may not keep them.", "With the Fermi level less than 0.02 eV above the valence-band top its energy is below zero, so it would form until it had pushed the Fermi level back.", "The remaining notes are on the crystal's structure and ground state.", "Without spin–orbit coupling, a narrow gap in r²SCAN of a compound of Sb, Te, Hg or Tl can be too wide as well as too narrow."], "on_the_method": {"known_error": "This sort of defect wasn't checked systematically, but donors' levels deeper than 0.1 eV were 0.4 eV from measured ones on average, and anion vacancies' 0.6 eV; formation energies were 0.5 eV off for Schottky and Frenkel pairs, nearly all in halides, and a like calculation of neutral oxygen vacancies was 0.8 eV off."}}, "run_times": {"this_property": ["Our DFT code, r²SCAN single point (20 atoms, 3×3×3 k-mesh): 10 s on 4 vCPUs (AMD EPYC).", "Our DFT code, HSE06 single point with band energies (20 atoms, 32 k-points, bands at 1 k-point): 2.7 min on 16 vCPUs (AMD EPYC).", "Our DFT code, r²SCAN single point with band energies (20 atoms, 32 k-points, bands at 4 k-points): 15 s on 4 vCPUs (AMD EPYC).", "Our DFT code, r²SCAN DFPT Γ-point phonons, permittivity and Born charges with their ground state (20 atoms, 4×4×4 k-mesh, further k-points of its own for the field's response): 4.9 min on 16 vCPUs (AMD EPYC).", "pydefect, finite-size charge corrections, 18 runs: 2 to 4 s each on 4 vCPUs, summing to 53 s.", "Its runs, timed or not, include those on the perfect crystal, and any on an element, but not those behind its hull of competing phases."]}}